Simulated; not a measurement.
{"formula": "Th(HSO4)2(SO4)", "space_group": "P-1", "property": "Bader charges", "method": {"name": "r²SCAN, with Bader's analysis of the density", "program": "our DFT code", "known_error": "In our tests on over 100 crystals, our DFT code's and VASP's mean charges of an element differed by 0.01 e in the median, and by about 0.3 e at most, in perchlorates, where our DFT code's match a calculation with all the electrons."}, "notes": ["Sites are numbered by element in the order of the structure's list, and are given only where an element's atoms differ by 0.05 e or more.", "A Bader charge is not an oxidation state: in a salt it's usually smaller, and in an alloy it also counts how the atoms share the space.", "Our own script averages the atoms' charges, and gives any maximum of the density on a bond between two like atoms of a non-metal or metalloid to those atoms.", "The values leave out spin–orbit coupling.", "The remaining notes are on the crystal's structure and ground state.", "The gap in r²SCAN is typically 20 to 30% too narrow, by our tests.", "With spin–orbit coupling a gap in r²SCAN is usually too narrow, so it needn't be nearer the real one than the gap without."], "values": {"mean_charges_e": {"Th": 3.06, "H": 0.67, "S": 4.12, "O": -1.4}, "charges_of_unlike_sites_e": {"O1": -1.42, "O2": -1.42, "O3": -1.42, "O4": -1.41, "O5": -1.29, "O6": -1.34, "O7": -1.42, "O8": -1.41, "O9": -1.4, "O10": -1.42, "O11": -1.41, "O12": -1.42}, "mean_basin_volumes_Å3": {"Th": 16.5, "H": 1.6, "S": 3.4, "O": 15.4}}, "structure": {"cell": {"a": 5.785, "b": 9.04, "c": 9.58, "alpha": 65.08, "beta": 87.75, "gamma": 88.82}, "sites": [["Th", "2i", 0.2461, 0.3244, 0.3239], ["H", "2i", 0.1313, 0.7747, 0.0935], ["H", "2i", 0.4503, 0.1785, 0.7717], ["S", "2i", 0.2501, 0.398, 0.6881], ["S", "2i", 0.2546, 0.6951, 0.925], ["S", "2i", 0.2632, 0.8765, 0.4084], ["O", "2i", 0.0168, 0.4292, 0.7357], ["O", "2i", 0.0593, 0.7109, 0.8282], ["O", "2i", 0.0722, 0.7675, 0.4995], ["O", "2i", 0.1974, 0.0448, 0.379], ["O", "2i", 0.2205, 0.8207, 0.9958], ["O", "2i", 0.286, 0.2155, 0.7887], ["O", "2i", 0.2698, 0.5329, 0.049], ["O", "2i", 0.2691, 0.4294, 0.5261], ["O", "2i", 0.3054, 0.8594, 0.2646], ["O", "2i", 0.4242, 0.4888, 0.7267], ["O", "2i", 0.4682, 0.7499, 0.8328], ["O", "2i", 0.4748, 0.8301, 0.5003]], "relaxed_in": "r²SCAN", "starting_structure": "a calculated one from the Materials Project"}, "ground_state": {"method": "r²SCAN", "program": "our DFT code", "energy_above_hull_meV_per_atom": 0, "magnetic_order": "none"}, "notes_on_the_results": {"notes": ["The basins leave out 5% of the cell, where the density is under 0.001 electrons per bohr³."]}, "run_times": {"this_property": ["Our DFT code, r²SCAN single point with Bader charges (36 atoms, 96 k-points): 35 s on 16 vCPUs (AMD EPYC)."]}}